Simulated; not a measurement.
{"formula": "Li2TeCl6", "space_group": "P-31m", "property": "band gap", "method": {"name": "HSE06, without phonons or spin–orbit coupling, but for the values that name the coupling", "program": "dft", "known_error": "In our tests on 150 semiconductors to which it gave 1 to 4 eV, HSE06 missed the measured gap by 0.3 eV on average, and was up to about 1 eV too narrow in ionic ones."}, "notes": ["The change that spin–orbit coupling makes to the gap is from HSE06 made self-consistent with it.", "In our tests on 16 gaps under 4 eV, HSE06 with the coupling was 0.2 eV narrower than measured on average, and it can be 1 eV narrower in an ionic crystal."], "structure": {"cell": {"a": 6.38, "c": 5.874}, "sites": [["Li", "2c", "1/3", "2/3", 0], ["Te", "1a", 0, 0, 0], ["Cl", "6k", 0.3335, 0, 0.2415]], "relaxed_in": "r²SCAN+rVV10", "starting_structure": "a calculated one, made by putting other elements into a structure from the Materials Project or the Crystallography Open Database and relaxing it with the learned potential PET-OMat"}, "values": {"band_gap_eV": 3.43, "gap_type": "direct", "valence_top_at": "A", "conduction_bottom_at": "A", "least_direct_gap_eV": 3.43, "band_gap_with_spin_orbit_eV": 3.11, "least_direct_gap_with_spin_orbit_eV": 3.11}, "ground_state": {"method": "r²SCAN+rVV10", "program": "dft", "energy_above_hull_meV_per_atom": 9, "band_gap_eV": 2.91, "band_gap_with_spin_orbit_eV": 2.61, "magnetic_order": "none"}, "run_times": {"this_property": ["HSE06 single point with band energies, 2 runs (9 atoms): 7 s (3×3×3 k-mesh, bands at 1 k-point) and 30 s (4×4×4 k-mesh, bands at 3 k-points) on 16 vCPUs (AMD EPYC).", "HSE06+SOC single point with band energies (9 atoms, 3×3×3 k-mesh, bands at 1 k-point): 35 s on 16 vCPUs (Intel Xeon).", "Together these used 19 vCPU-minutes."]}}